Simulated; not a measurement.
{"formula": "PuSbO5", "space_group": "C2/c", "property": "magnetic ground state among collinear orders", "method": {"name": "r²SCAN", "program": "dft", "known_error": "On compounds of Ce, Yb and the actinides in our tests, it told rightly whether a magnet has a net moment or is an antiferromagnet in 29 of 41, and gave moments to 30 of 43 that have no magnetic order."}, "notes": ["The moments are spins alone, and a site's is that within a sphere whose radius is about 0.4 of its atom's shortest bond.", "A label such as O3 counts that element's sites, in the structure's order.", "The values with spin–orbit coupling rest on a further run, with no atom moved and the spins started along c. All the others leave it out. A small change in an actinide's spin doesn't show that the coupling matters little.", "A partly filled 5f shell has several states in r²SCAN, and a calculation can end in one that is up to 0.1 eV per atom above the lowest, with another gap and another ranking of the magnetic orders.", "The moments on plutonium are the spins alone, without the orbital moment, which opposes the spin and is usually as large or larger. The real moments on plutonium, and their order, may be quite different, or they may vanish.", "r²SCAN puts the filled 5f levels of plutonium too high and the empty ones too low, so the real gap may be much wider than r²SCAN's, as it was by 1.5 to 2 eV in our tests of three dioxides.", "With spin–orbit coupling a gap in r²SCAN is usually too narrow, so it needn't be nearer the real one than the gap without."], "caution": "Some of these results are doubtful; see the notes after them.", "structure": {"cell": {"a": 8.739, "b": 6.451, "c": 7.606, "beta": 115.38}, "sites": [["Pu", "4e", 0, 0.4641, 0.25], ["Sb", "4a", 0, 0, 0], ["O", "4e", 0, 0.0805, 0.25], ["O", "8f", 0.0129, 0.2959, 0.9744], ["O", "8f", 0.2437, 0.471, 0.3688]], "relaxed_in": "r²SCAN", "starting_structure": "a guess, made by putting other elements into another crystal's structure, and relaxing or resizing it with learned potentials"}, "values": {"magnetic_order": "antiferromagnetic", "kind_of_order_is_decided_in_this_method": true, "net_moment_μB_per_formula_unit": 0.0, "site_moments_μB": {"Pu": [2.67, -2.67], "O3": [0.13, -0.13]}, "with_spin_orbit": {"sizes_of_spin_moments_μB": {"Pu": 2.5}}, "without_it_on_the_same_k_points": {"sizes_of_spin_moments_μB": {"Pu": 2.67}}, "list_of_orders": [{"order": "spins opposed in all of the Pu–Pu pairs at 3.83 Å and all at 5.19 Å", "energy_meV_per_magnetic_atom": -1.3}, {"order": "the ground state's order (spins opposed in half of the Pu–Pu pairs at 3.83 Å and none at 5.19 Å)", "energy_meV_per_magnetic_atom": -1.3}, {"order": "spins opposed in all of the Pu–Pu pairs at 3.83 Å and half at 5.19 Å", "energy_meV_per_magnetic_atom": -1.1}, {"order": "spins opposed in half of the Pu–Pu pairs at 3.83 Å and half at 5.19 Å", "energy_meV_per_magnetic_atom": -0.6}, {"order": "parallel spins", "energy_meV_per_magnetic_atom": 0}]}, "ground_state": {"method": "r²SCAN", "program": "dft", "energy_above_hull_meV_per_atom": 0}, "notes_on_the_results": {"notes": ["By their coarse meshes of k-points, the list's energies can be several meV off.", "Spins are opposed in half of the Pu–Pu pairs at 3.83 Å and in none at 5.19 Å. The spins form (1 1 −1) layers 2.0 to 2.7 Å apart, two up and two down.", "This is the lowest state found from 11 collinear starts. The list's distances and energies, per Pu, are from rougher runs with fewer k-points, on the structure relaxed from parallel spins. With the two compared states relaxed and with the full k-points, this state lies 1.8 meV per Pu below parallel spins. The list leaves out further states, from +0.6 up."]}}